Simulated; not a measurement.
{"formula": "Ag6TcCl12", "space_group": "R-3", "property": "orbital make-up of the electronic states", "method": {"name": "r²SCAN+rVV10, with Löwdin's projections of the states", "program": "our DFT code", "known_error": "In our tests on 61 crystals, our DFT code and VASP agreed within 0.05 eV on a centre and 1 point on a share nine times in ten, but another choice of orbitals often changes a share by 10 to 60% of itself, and typically moves a centre by 0.1 eV, or by 0.3 for an early metal's d and 0.7 for a metal's p."}, "notes": ["Our DFT code projects the states on free atoms' orbitals, made orthogonal by Löwdin's method, and our own script averages over energy, so counts and shares are approximate.", "A shell's centre is the mean energy of the middle 80% of its filled states, over all its element's atoms, and its marks are the means around their 10% and 90% points. Its count includes its share of the bonds, so a formally empty shell has one too.", "Energies are from the Fermi level, and states are counted down to −12 eV, or −17 for Cl 3p. A shell may have gaps between its marks, so its centre is a mean and needn't be a level. Weight in a distant band can pull a mark far out, and the centre too.", "Densities of states are of both spins, and are converged to about 5%, except beside narrow peaks and in dips. Those at the Fermi level are averaged over about 0.1 eV, so beside a steep edge they take in its tail.", "The rest of the states lies in shells that aren't named, such as most elements' outer s, or in no orbital, as between the atoms. Most metals' empty p shells aren't projected on, so their neighbours' counts and shares take in part of that weight.", "The remaining notes are on the crystal's structure and ground state.", "Without a U, r²SCAN+rVV10 can turn an insulating oxide or halide with moments into a metal.", "r²SCAN+rVV10 can give a metal moments that are too large, or that the real one lacks, and can choose the wrong order."], "structure": {"cell": {"a": 11.301, "c": 11.745}, "sites": [["Ag", "18f", 0.0237, 0.2609, 0.6327], ["Tc", "3a", 0, 0, 0], ["Cl", "18f", 0.0112, 0.1993, 0.3808], ["Cl", "18f", 0.023, 0.1798, 0.884]], "relaxed_in": "r²SCAN+rVV10", "starting_structure": "a calculated one from the Alexandria database"}, "values": {"filled_shells": {"Ag 4d": {"electrons_per_atom": 9.8, "centre_eV": -2.56, "lower_mark_eV": -4.3, "upper_mark_eV": -1.1}, "Tc 4d": {"electrons_per_atom": 5.2, "centre_eV": -3.51, "lower_mark_eV": -5.4, "upper_mark_eV": -0.8}, "Cl 3p": {"electrons_per_atom": 5.5, "centre_eV": -3.07, "lower_mark_eV": -5.0, "upper_mark_eV": -0.9}}, "states_at_the_fermi_level_per_eV_per_atom": 0.27, "mean_states_per_eV_per_atom_in_ranges_from_the_fermi_level": {"−1.5 to 0 eV": 0.85, "−0.3 to 0 eV": 0.54, "0 to 0.3 eV": 0.28, "0 to 1.5 eV": 0.18}, "shares_at_the_fermi_level_percent": {"Cl 3p": 54, "Ag 4d": 39, "Tc 4d": 4, "the rest": 2}, "states_at_the_fermi_level_per_eV_per_atom_of_its_element": {"Ag 4d": 0.34, "Tc 4d": 0.2, "Cl 3p": 0.23}}, "ground_state": {"method": "r²SCAN+rVV10", "program": "our DFT code", "energy_above_hull_meV_per_atom": 14, "magnetic_order": "antiferromagnetic"}, "notes_on_the_results": {"notes": ["Within 1.5 eV of the Fermi level the density of states, per eV and atom and averaged over about 0.1 eV, is highest (1.67) at the lower end of that range. Unaveraged, it is under 0.002, as in a gap or a very light band, from about +0.32 to +1.23 eV."]}, "run_times": {"this_property": ["Our DFT code, r²SCAN+rVV10 single point with density of states (38 atoms, 4×4×4 k-mesh, 8×8×8 k-mesh for the density of states, spin-polarised): 3.3 min on 16 vCPUs (Intel Xeon)."]}}